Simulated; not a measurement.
{"material": "amorphous Ge₄₅Ga₁₆Se₃₉", "family": "infrared chalcogenide glasses", "design": {"base": "Ge", "second": "Se", "second_percent": 39, "third": "Ga", "third_percent": 16, "fourth": null, "fourth_percent": 0}, "nominal_atomic_percent": {"Ga": 16.0, "Ge": 45.0, "Se": 39.0}, "method": "One cell of this glass, which learned potentials quenched from the melt and DFT then relaxed. One cell's values scatter about the glass's. The melts were cooled under a load, which was chosen to bring six trial glasses near their measured densities. So fast a quench leaves more disorder than a real glass has, and the composition may really crystallise or unmix. VASP then calculated the cells in r²SCAN+rVV10 at one k-point, without spin. A cell counts as relaxed if no force is over 0.15 eV/Å. A learned potential proposes how the ions follow a strain or a field, and directions in which it slides are pinned. That can leave one cell's modulus a fifth too high. The moduli are Voigt's averages, an upper bound. Neighbours are counted within 0.4 Å of the sum of their covalent radii but not across four-membered rings, and their means are over the atoms. The mean bond length averages each kind of bond's median. The formation energy is from the elements' crystals and molecules, whose runs had their own cutoff and k-meshes, with no correction. The electrons' responses are plain r²SCAN's. The spectrum is of independent electrons on a finer mesh, with the empty bands raised by HSE06's shift. Tauc's line is fitted where α is 100,000 to 400,000 per cm. The index is at 1550 nm, from that spectrum alone. The index leaves out the defects' absorption, below the Tauc gap or under 0.25 eV in r²SCAN. A nearly gapless cell's index can be a fifth from the others'.", "check_against_measurements": {"summary": "Against measurements on chalcogenide films and glasses, this method's mean error, and its root-mean-square error in a change, were: density 3% low and 4% (32 cases, and 1 with no value); Young's modulus 14% low and 20% (32 cases); index 7% high and 11% (18 cases); dielectric constant κ 4% high and 24% (8 cases, and 2 with no value); Tauc gap 22% low and 29% (27 cases). Over amorphous materials of all sorts, they were 1% high and 2% for 50 bond lengths, and 1% high and 13% for 53 coordination numbers. Between like materials the Tauc gap did no better than predicting no change. There were too few cases to judge dielectric constant κ. No formation energy or thermal conductivity was compared.", "properties": {"density": {"bar": "met", "least_change_taken_as_resolved": "10%"}, "Young's modulus": {"bar": "missed, with an error in a change of 20%, against a bar of 13% and 44% for predicting no change", "least_change_taken_as_resolved": "22%"}, "refractive index": {"bar": "missed, with an error in a change of 11%, against a bar of 3.5% and 22% for predicting no change", "least_change_taken_as_resolved": "13%"}, "mean bond length": {"bar": "missed, with an error in a change of 2.7% among films, against a bar of 2% and 22% for predicting no change", "least_change_taken_as_resolved": "4%"}, "mean coordination number": {"bar": "missed, with an error in a change of 13% (15% among films), against a bar of 10% and 69% for predicting no change", "least_change_taken_as_resolved": "17%"}}, "failed": {"Tauc gap, between like materials": "an error in a change of 29%, against a bar of 9% and 24% for predicting no change"}}, "atoms_in_the_cell": {"Ga": 16, "Ge": 45, "Se": 39}, "density_g_per_cm3": 4.99, "youngs_modulus_gpa": 46.761, "mean_coordination": 3.4, "mean_bond_length_angstrom": 2.478, "formation_energy_ev_per_atom": -0.174, "refractive_index": 3.958, "tauc_gap_ev": 0.708, "bulk_modulus_gpa": 33.91, "shear_modulus_gpa": 18.407, "hse06_gap_between_levels_at_gamma_ev": 0.392, "failures": ["It gave no response to a field. Its gap in r²SCAN is under 0.25 eV, which is too narrow for a finite field."], "structure_from_the_learned_potential": {"cubic_cell_side_angstrom": 13.582, "positions_angstrom": {"Ga": [[12.474, 0.198, 7.204], [2.336, 5.283, 1.34], [4.91, 1.358, 0.203], [2.757, 8.87, 3.556], [8.138, 7.782, 2.18], [6.187, 3.529, 6.89], [7.793, 3.038, 10.357], [3.8, 11.378, 0.976], [1.288, 9.801, 12.147], [4.43, 2.785, 3.72], [9.398, 7.885, 12.334], [6.505, 6.573, 9.548], [8.827, 13.267, 10.706], [12.992, 4.028, 7.696], [10.276, 10.91, 2.771], [2.535, 13.244, 11.541]], "Ge": [[12.65, 0.08, 2.909], [0.901, 10.28, 9.726], [8.322, 10.07, 5.776], [10.387, 13.307, 8.745], [8.666, 0.429, 7.144], [12.157, 7.32, 3.127], [13.423, 7.207, 5.239], [7.055, 0.458, 3.539], [9.24, 10.232, 12.906], [2.692, 2.111, 9.093], [2.886, 5.598, 7.212], [2.558, 5.762, 9.709], [12.717, 9.69, 13.234], [9.102, 2.344, 0.434], [12.449, 11.598, 5.969], [5.017, 8.381, 4.261], [12.892, 6.029, 10.456], [11.171, 1.739, 4.085], [6.15, 5.477, 13.42], [3.029, 10.793, 8.579], [9.838, 7.109, 3.827], [1.208, 0.376, 8.098], [10.738, 10.947, 9.461], [8.495, 9.925, 9.569], [10.53, 3.706, 2.513], [11.41, 1.933, 10.493], [0.781, 5.165, 6.071], [9.242, 0.305, 4.772], [6.544, 12.781, 7.455], [6.58, 10.332, 3.983], [12.279, 9.645, 2.136], [0.051, 11.326, 3.592], [1.521, 3.725, 4.268], [0.853, 3.735, 9.735], [3.781, 3.338, 7.276], [4.574, 7.233, 6.422], [4.974, 0.423, 9.113], [4.792, 9.122, 8.031], [11.253, 11.291, 11.944], [2.789, 8.2, 13.303], [6.94, 10.369, 7.772], [11.925, 7.81, 7.124], [12.539, 10.085, 8.037], [10.099, 11.599, 5.112], [1.399, 2.985, 1.86]], "Se": [[6.641, 2.82, 4.534], [6.594, 3.137, 0.771], [3.519, 5.051, 3.54], [13.466, 2.65, 11.627], [8.647, 6.228, 0.321], [4.77, 9.245, 0.431], [1.451, 8.887, 5.604], [2.594, 11.29, 3.24], [8.189, 10.228, 1.563], [6.77, 0.961, 11.006], [11.644, 2.359, 6.483], [1.761, 11.947, 13.391], [8.747, 7.523, 9.973], [0.546, 12.867, 10.184], [5.723, 12.743, 0.611], [3.323, 1.404, 2.122], [2.867, 1.998, 5.45], [10.722, 0.132, 12.262], [11.806, 7.586, 12.4], [7.538, 11.139, 11.449], [3.397, 1.843, 11.99], [9.55, 7.94, 6.119], [6.107, 6.772, 2.897], [6.642, 6.049, 7.135], [11.311, 5.794, 8.388], [3.046, 5.871, 12.709], [10.641, 13.062, 1.739], [12.435, 5.197, 1.963], [13.365, 1.477, 1.038], [1.512, 7.641, 1.782], [9.426, 4.835, 4.327], [8.291, 2.851, 7.952], [0.9, 7.533, 9.344], [5.746, 12.489, 5.113], [9.712, 3.543, 11.728], [4.851, 8.146, 10.2], [6.038, 4.617, 10.839], [2.634, 12.389, 6.893], [4.298, 11.964, 10.377]]}}, "structure_relaxed_by_dft": {"cubic_cell_side_angstrom": 13.543, "positions_angstrom": {"Ga": [[12.319, 0.223, 7.266], [2.377, 5.18, 1.344], [4.932, 1.376, 0.333], [2.861, 8.716, 3.403], [8.154, 7.648, 2.12], [6.158, 3.483, 6.923], [7.796, 2.986, 10.347], [3.901, 11.31, 0.93], [1.259, 9.83, 12.128], [4.349, 2.745, 3.826], [9.445, 7.795, 12.273], [6.49, 6.523, 9.508], [8.806, 13.292, 10.697], [12.895, 4.022, 7.651], [10.318, 10.766, 2.851], [2.477, 13.413, 11.522]], "Ge": [[12.839, 13.484, 2.975], [0.909, 9.956, 9.647], [8.113, 10.042, 5.593], [10.287, 13.32, 8.744], [8.583, 0.361, 7.093], [12.134, 7.182, 3.065], [13.328, 7.203, 5.195], [6.937, 0.463, 3.546], [9.148, 10.128, 12.816], [2.589, 2.099, 9.216], [2.957, 5.59, 7.152], [2.665, 5.889, 9.66], [12.669, 9.702, 13.274], [9.041, 2.303, 0.497], [12.307, 11.619, 5.989], [5.102, 8.303, 4.188], [13.027, 6.153, 10.16], [11.228, 1.621, 3.999], [6.106, 5.514, 13.366], [2.96, 10.843, 8.588], [9.814, 6.977, 3.766], [1.023, 0.479, 8.184], [10.708, 10.957, 9.488], [8.496, 9.894, 9.469], [10.556, 3.585, 2.454], [11.61, 2.005, 10.596], [0.8, 5.195, 6.086], [9.184, 0.318, 4.724], [6.454, 12.753, 7.463], [6.321, 10.534, 3.791], [12.294, 9.526, 2.204], [0.168, 10.974, 3.809], [1.416, 3.686, 4.258], [0.79, 3.823, 9.674], [3.75, 3.308, 7.379], [4.603, 7.258, 6.381], [4.971, 0.512, 9.103], [4.731, 9.164, 7.989], [11.174, 11.285, 12.011], [2.789, 8.125, 13.21], [6.911, 10.338, 7.686], [11.783, 7.869, 7.016], [12.453, 10.099, 8.027], [9.947, 11.538, 5.108], [1.442, 2.878, 1.84]], "Se": [[6.586, 2.88, 4.534], [6.579, 3.199, 0.83], [3.45, 5.018, 3.572], [13.3, 3.312, 11.796], [8.678, 6.129, 0.265], [4.81, 9.123, 0.414], [1.338, 9.016, 5.351], [2.783, 11.16, 3.199], [8.265, 10.098, 1.555], [6.756, 0.946, 11.047], [11.592, 2.368, 6.372], [1.853, 11.918, 13.342], [8.737, 7.502, 9.914], [0.404, 13.078, 10.319], [5.808, 12.713, 0.58], [3.321, 1.267, 2.247], [2.768, 2.008, 5.544], [10.621, 0.117, 12.307], [11.853, 7.606, 12.387], [7.482, 11.099, 11.356], [3.442, 1.986, 12.145], [9.428, 7.91, 5.993], [6.175, 6.592, 2.919], [6.633, 6.037, 7.099], [11.255, 5.821, 8.25], [3.109, 5.754, 12.7], [10.902, 12.796, 1.705], [12.478, 5.085, 1.903], [13.33, 1.411, 1.042], [1.509, 7.527, 1.712], [9.488, 4.703, 4.332], [8.29, 2.816, 7.933], [1.068, 7.616, 8.778], [5.526, 12.628, 5.174], [9.704, 3.477, 11.744], [4.785, 8.074, 10.134], [6.026, 4.57, 10.789], [2.462, 12.421, 6.934], [4.2, 12.017, 10.385]]}}, "run_times": ["melt and quench on a learned NEP in LAMMPS, and an anneal on PET-MAD-S 1.6, 6 runs (100 atoms): 1,184 to 1,480 s each on 4 vCPUs (AMD EPYC).", "r²SCAN+rVV10 relaxation in VASP, 6 runs (100 atoms): 377 to 938 s each on 16 vCPUs (AMD EPYC, Intel Xeon).", "r²SCAN response to a field in VASP, with no result, 3 runs: 71 to 136 s each on 16 vCPUs (AMD EPYC).", "r²SCAN+rVV10 elastic constants in VASP, 6 runs (100 atoms): 563 to 1,208 s each on 16 vCPUs (AMD EPYC, Intel Xeon).", "HSE06 levels in VASP, 4 runs (100 atoms): 163 to 517 s each on 16 vCPUs (AMD EPYC).", "r²SCAN optical spectrum in VASP, 4 runs (100 atoms): 531 to 716 s each on 16 vCPUs (AMD EPYC).", "r²SCAN response to a field in VASP (100 atoms): 2,221 s on 16 vCPUs (AMD EPYC).", "r²SCAN+rVV10 force constants in VASP (100 atoms): 577 s on 16 vCPUs (AMD EPYC)."]}